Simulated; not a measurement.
{"formula": "Y8SiAs4S3", "space_group": "R-3m", "property": "surface energy and work function", "of": {"face": "(1 0 -1 1)", "terminations": ["half a plane of Y, with SiAs2S at 1.64 Å beneath it as cut", "half a plane of Y, with As2S2 at 1.67 Å beneath it as cut"]}, "method": {"name": "r²SCAN on a slab", "program": "dft", "known_error": "In our r²SCAN tests, work functions were 0.2 eV too low on average and up to 0.7 (37 faces of 16 crystals), and five elements' mean surface energies within 21% of measurement; compounds' are untested."}, "notes": ["The surface stress is rough: in our test on one face of a metal, it went from 0.8 to 1.9 N/m with the mesh and the thickness.", "The cut leaves half of one plane on each side, and a face that ends in a whole plane can have very different values.", "The cut breaks 10.6 Y–S (2.87 to 2.88 Å), 7.0 Y–As (2.85 to 2.89 Å) and 3.5 Y–Si (2.84 Å) bonds per nm², for the two new faces together.", "The slab's two sides differ, so its energy and stress are their means, and any pair of numbers is in the order of the terminations.", "The slab is bare and stoichiometric. A learned potential (PET-OMat) chose its cut and starting positions, from which r²SCAN relaxed it, with its middle held. A reconstruction may have been missed, and no other thickness was tried."], "values": {"mean_surface_energy_J_per_m2": 1.69, "work_function_eV": [2.21, 2.9], "mean_tensile_surface_stress_averaged_over_directions_N_per_m": -0.4, "outer_atoms_move_out_from_slab_middle_A": [{"Y": {"least": -0.5, "greatest": -0.29}}, {"Y": -0.37}]}, "structure": {"cell": {"a": 8.109, "c": 19.811}, "sites": [["Y", "6c", 0, 0, 0.249], ["Y", "18h", 0.1651, 0.8349, 0.0826], ["Si", "3a", 0, 0, 0], ["As", "3b", 0, 0, 0.5], ["As", "9d", 0.5, 0, 0.5], ["S", "9e", 0.5, 0, 0]], "relaxed_in": "r²SCAN", "starting_structure": "a calculated one from the Alexandria database", "slab": {"atoms": 32, "thickness_A": 13.2, "surface_cell": {"a": 8.09, "b": 8.09, "gamma": 119.9}}}, "ground_state": {"method": "r²SCAN", "program": "dft", "energy_above_hull_meV_per_atom": 11, "magnetic_order": "none"}, "notes_on_the_results": {"notes": ["Another cut of this face gives 1.61 J/m², as the mean of its two sides."]}, "run_times": {"this_property": ["The learned potential PET-OMat, first guess at the structure, which DFT may not use (16 atoms): 12 s on 4 vCPUs (AMD EPYC).", "The learned potential PET-OMat, screening and relaxations of candidate slabs, 3 runs (at most 112 atoms): from 23 s (1 face) to 75 s (12 faces) on 16 vCPUs (Intel Xeon), summing to 2.0 min.", "r²SCAN relaxation in a fixed cell, 5 runs (32 atoms, 25 k-points, cell with vacuum): from 48 s to 2.5 min (both of those: 6 steps) on 16 vCPUs, summing to 7.6 min.", "r²SCAN single point, 8 runs: from 15 s (16 atoms, 490 k-points) to 2.5 min (32 atoms, 49 k-points, cell with vacuum) on 16 vCPUs, summing to 8.1 min.", "Together these used 4.7 vCPU-hours.", "These runs were for 5 cuts of its faces together."]}}